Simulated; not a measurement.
{"formula": "La2Ir2O7", "space_group": "Fd-3m", "property": "orbital make-up of the electronic states", "method": {"name": "r²SCAN, with Löwdin's projections of the states", "program": "our DFT code", "known_error": "In our tests on 61 crystals, our DFT code and VASP agreed within 0.05 eV on a centre and 1 point on a share nine times in ten, but another choice of orbitals often changes a share by 10 to 60% of itself, and typically moves a centre by 0.1 eV, or by 0.3 for an early metal's d and 0.7 for a metal's p."}, "notes": ["Our DFT code projects the states on free atoms' orbitals, made orthogonal by Löwdin's method, and our own script averages over energy, so counts and shares are approximate.", "A shell's centre is the mean energy of the middle 80% of its filled states, over all its element's atoms, and its marks are the means around their 10% and 90% points. Its count includes its share of the bonds, so a formally empty shell has one too.", "What a shell has below the lowest energy that is counted, as in the 2s bands of N, O and F, is left out, so its count can be short.", "Energies are from the Fermi level, and states are counted down to −12 eV. A shell may have gaps between its marks, so its centre is a mean and needn't be a level. Weight in a distant band can pull a mark far out, and the centre too.", "Densities of states are of both spins, and are converged to about 5%, except beside narrow peaks and in dips. Those at the Fermi level are averaged over about 0.1 eV, so beside a steep edge they take in its tail.", "The rest of the states lies in shells that aren't named, such as most elements' outer s, or in no orbital, as between the atoms. Most metals' empty p shells aren't projected on, so their neighbours' counts and shares take in part of that weight.", "The d shell of La is wide enough to take in part of the neighbours' states, so its weight in the filled states and at the Fermi level can be too high.", "The f shell of La is empty in the free atom, so its count is mixed in from other states, and its weight in the filled states and at the Fermi level depends much on the projection.", "These states are calculated without spin–orbit coupling, which would split Ir 5d.", "The remaining notes are on the crystal's structure and ground state.", "Without a U, r²SCAN can turn an insulating oxide or halide with moments into a metal.", "r²SCAN can give a metal moments that are too large, or that the real one lacks, and can choose the wrong order."], "caution": "The crystal's structure or ground state is in some doubt; see the notes after the results.", "values": {"filled_shells": {"La 5d": {"electrons_per_atom": 1.1, "centre_eV": -4.69, "lower_mark_eV": -6.4, "upper_mark_eV": -2.3}, "La 4f": {"electrons_per_atom": 0.2, "centre_eV": -3.59, "lower_mark_eV": -5.5, "upper_mark_eV": -1.7}, "Ir 5d": {"electrons_per_atom": 6.7, "centre_eV": -3.25, "lower_mark_eV": -7.0, "upper_mark_eV": -0.5}, "O 2p": {"electrons_per_atom": 4.8, "centre_eV": -4.38, "lower_mark_eV": -6.8, "upper_mark_eV": -2.0}}, "states_at_the_fermi_level_per_eV_per_atom": 0.38, "mean_states_per_eV_per_atom_in_ranges_from_the_fermi_level": {"−1.5 to 0 eV": 0.58, "−0.3 to 0 eV": 0.34, "0 to 0.3 eV": 0.25, "0 to 1.5 eV": 0.12}, "shares_at_the_fermi_level_percent": {"Ir 5d": 60, "O 2p": 34, "La 5d": 2, "La 4f": 1, "the rest": 2}, "states_at_the_fermi_level_per_eV_per_atom_of_its_element": {"La 5d": 0.05, "La 4f": 0.015, "Ir 5d": 1.26, "O 2p": 0.21}}, "structure": {"origin_choice": 2, "cell": {"a": 10.495}, "sites": [["La", "16c", 0, 0, 0], ["Ir", "16d", 0.5, 0.5, 0.5], ["O", "8a", 0.125, 0.125, 0.125], ["O", "48f", 0.4214, 0.125, 0.125]], "relaxed_in": "r²SCAN", "starting_structure": "a calculated one from the Alexandria database"}, "ground_state": {"method": "r²SCAN", "program": "our DFT code", "energy_above_hull_meV_per_atom": 22, "magnetic_order": "antiferromagnetic", "kind_of_order_is_decided_in_this_method": false}, "notes_on_the_results": {"notes": ["Within 1.5 eV of the Fermi level the density of states, per eV and atom and averaged over about 0.1 eV, is highest (0.88) at −0.60 eV. It stays above half of that from −1.38 to −0.38 eV. Within 1.5 eV of the Fermi level it is lowest (0.000) at +1.25 eV.", "The remaining notes are on the crystal's structure and ground state.", "The magnetic order is undecided, since the lowest states are too close to rank with confidence.", "The moments vanish in a run with spin–orbit coupling, so the magnetic order that is given may exist only without it."]}, "run_times": {"this_property": ["Our DFT code, r²SCAN single point with density of states (44 atoms, 100 k-points, 567-point k-mesh for the density of states, spin-polarised): 7.0 min on 16 vCPUs (Intel Xeon)."]}}